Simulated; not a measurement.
{"formula": "CsTlW2O8", "space_group": "P-3m1", "property": "band gap", "method": {"name": "HSE06, without phonons or spin–orbit coupling, but for the values that name the coupling", "program": "dft"}, "notes": ["The change that spin–orbit coupling makes to the gap is from HSE06 made self-consistent with it."], "structure": {"cell": {"a": 5.98, "c": 8.172}, "sites": [["Cs", "1a", 0, 0, 0], ["Tl", "1b", 0, 0, 0.5], ["W", "2d", "1/3", "2/3", 0.2678], ["O", "2d", "1/3", "2/3", 0.0553], ["O", "6i", 0.1689, 0.8311, 0.3345]], "relaxed_in": "r²SCAN", "starting_structure": "a calculated one from the Open Quantum Materials Database"}, "values": {"band_gap_eV": 4.89, "gap_type": "direct", "valence_top_at": "A", "conduction_bottom_at": "A", "least_direct_gap_eV": 4.89, "band_gap_with_spin_orbit_eV": 4.9, "least_direct_gap_with_spin_orbit_eV": 4.9}, "ground_state": {"method": "r²SCAN", "program": "dft", "energy_above_hull_meV_per_atom": 66, "band_gap_eV": 3.8, "band_gap_with_spin_orbit_eV": 3.81, "magnetic_order": "none"}, "notes_on_the_results": {"notes": ["The valence bands are as high at M, to within 0.01 eV."], "on_the_method": {"known_error": "In our tests on 35 oxides of early transition metals to which it gave over 4 eV, HSE06's gap was always wider than the measured one, mostly an edge of absorption, by 1.0 eV on average."}}, "run_times": {"this_property": ["HSE06 single point with band energies, 2 runs (12 atoms): 5 s (18 k-points, bands at 1 k-point) and 14 s (36 k-points, bands at 5 k-points) on 16 vCPUs (AMD EPYC).", "HSE06+SOC single point with band energies (12 atoms, 18 k-points, bands at 1 k-point): 50 s on 16 vCPUs (Intel Xeon).", "Together these used 18 vCPU-minutes."]}}